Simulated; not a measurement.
{"series": "recombinative desorption, as the face changes (reaction: CH₃* + H* → CH₄(g); crystal: GaN; cover of the other sites: H)", "what_changes": "the face", "about": "These values are gathered from the members' own records, and the series may have further members that aren't given here. A pair of members is compared in the methods that have both. The methods disagree on it if two put it in opposite orders, each by more than any stated margin, and it's otherwise too close to tell if one is within that margin. Signs are counted likewise. A percentage is null where the mean size is within the margin. Agreement between methods doesn't show that they're right.", "quantities": [{"quantity": "the barrier from the lowest earlier minimum on the surface to the saddle, in eV", "methods_and_checks": ["Plane-wave PAW DFT on slabs in the DFT code, with no zero-point terms. A learned potential proposed the structures, r²SCAN+rVV10 converged them, and any other method is a single point on those. This sort of step missed our check against measurements. Against 6 measured barriers to the desorption of H₂ from Si, Ge and diamond, and of HCl and HBr from Ge, with zero-point terms added and the lowest of our mechanisms for each, r²SCAN+rVV10 was off by 0.33 eV on average (15% of their mean size), and too high in 4. On the same structures the error was 0.34 eV (15%) in HSE06-D3(BJ), 0.43 eV (19%) in rev-vdW-DF2, 0.49 eV (21%) in RPBE. Of 8 differences over 0.3 eV between those cases, r²SCAN+rVV10 had the right sign in 8, and was off by 0.63 eV (39%) on average. Most of the references rest on desorption peaks with an assumed prefactor, and are uncertain by about 15%. The largest misses, on diamond, are each for one mechanism. RPBE has no dispersion term, so can put a state that dispersion binds, as it does a large adsorbed molecule, far too high. The methods' agreement is therefore also counted without it."], "members": [{"member": "(000-1), at two neighbouring top atoms (N–CH₃ and N–H), with one top atom in four uncovered", "note": "Only a part of the step has a saddle."}, {"member": "(0001), at two neighbouring top atoms (Ga–CH₃ and Ga–H), with one top atom in four uncovered", "r²SCAN+rVV10": 2.54, "HSE06-D3(BJ)": 2.63, "rev-vdW-DF2": 2.33, "RPBE": 2.37}, {"member": "(0001)-2×2 with N adatoms, at an adatom and the nearest rest atom (N–CH₃ and Ga–H)", "note": "Its own record lists a doubt.", "r²SCAN+rVV10": 3.77, "HSE06-D3(BJ)": 4.06, "rev-vdW-DF2": 3.84, "RPBE": 3.7}], "agreement": {"margin": 0.03, "all methods but RPBE": {"on_each_member's_sign": {"agree": 2, "disagree": 0}, "on_each_pair's_order": {"agree": 1, "disagree": 0}}, "all methods": {"on_each_member's_sign": {"agree": 2, "disagree": 0}, "on_each_pair's_order": {"agree": 1, "disagree": 0}}, "HSE06-D3(BJ) against r²SCAN+rVV10": {"on_each_member's_sign": {"agree": 2, "disagree": 0}, "on_each_pair's_order": {"agree": 1, "disagree": 0}, "mean_difference": 0.19, "mean_absolute_difference_as_percent_of_the_mean_size": 6.0, "mean_absolute_difference_in_changes_between_members_as_percent_of_their_mean_size": 16.3}, "rev-vdW-DF2 against r²SCAN+rVV10": {"on_each_member's_sign": {"agree": 2, "disagree": 0}, "on_each_pair's_order": {"agree": 1, "disagree": 0}, "mean_difference": -0.07, "mean_absolute_difference_as_percent_of_the_mean_size": 4.4, "mean_absolute_difference_in_changes_between_members_as_percent_of_their_mean_size": 22.8}, "RPBE against r²SCAN+rVV10": {"on_each_member's_sign": {"agree": 2, "disagree": 0}, "on_each_pair's_order": {"agree": 1, "disagree": 0}, "mean_difference": -0.12, "mean_absolute_difference_as_percent_of_the_mean_size": 3.8, "mean_absolute_difference_in_changes_between_members_as_percent_of_their_mean_size": 8.1}}}, {"quantity": "the largest rise on the whole way from the reactants to the products, any desorption included, in eV", "methods_and_checks": ["Plane-wave PAW DFT on slabs in the DFT code, with no zero-point terms. A learned potential proposed the structures, r²SCAN+rVV10 converged them, and any other method is a single point on those. This sort of step missed our check against measurements. Against 6 measured barriers to the desorption of H₂ from Si, Ge and diamond, and of HCl and HBr from Ge, with zero-point terms added and the lowest of our mechanisms for each, r²SCAN+rVV10 was off by 0.33 eV on average (15% of their mean size), and too high in 4. On the same structures the error was 0.34 eV (15%) in HSE06-D3(BJ), 0.43 eV (19%) in rev-vdW-DF2, 0.49 eV (21%) in RPBE. Of 8 differences over 0.3 eV between those cases, r²SCAN+rVV10 had the right sign in 8, and was off by 0.63 eV (39%) on average. Most of the references rest on desorption peaks with an assumed prefactor, and are uncertain by about 15%. The largest misses, on diamond, are each for one mechanism. RPBE has no dispersion term, so can put a state that dispersion binds, as it does a large adsorbed molecule, far too high. The methods' agreement is therefore also counted without it."], "members": [{"member": "(000-1), at two neighbouring top atoms (N–CH₃ and N–H), with one top atom in four uncovered", "note": "Its own record lists a doubt. One of its bonds parts where no saddle was located, so its value may be too low.", "r²SCAN+rVV10": 3.91, "HSE06-D3(BJ)": 4.25, "rev-vdW-DF2": 3.99, "RPBE": 3.71}, {"member": "(0001), at two neighbouring top atoms (Ga–CH₃ and Ga–H), with one top atom in four uncovered", "r²SCAN+rVV10": 2.54, "HSE06-D3(BJ)": 2.63, "rev-vdW-DF2": 2.33, "RPBE": 2.37}, {"member": "(0001)-2×2 with N adatoms, at an adatom and the nearest rest atom (N–CH₃ and Ga–H)", "note": "Its own record lists a doubt.", "r²SCAN+rVV10": 3.77, "HSE06-D3(BJ)": 4.06, "rev-vdW-DF2": 3.84, "RPBE": 3.7}], "agreement": {"margin": 0.03, "all methods but RPBE": {"on_each_member's_sign": {"agree": 3, "disagree": 0}, "on_each_pair's_order": {"agree": 3, "disagree": 0}}, "all methods": {"on_each_member's_sign": {"agree": 3, "disagree": 0}, "on_each_pair's_order": {"agree": 2, "disagree": 0, "too_close_to_tell": 1}}, "HSE06-D3(BJ) against r²SCAN+rVV10": {"on_each_member's_sign": {"agree": 3, "disagree": 0}, "on_each_pair's_order": {"agree": 3, "disagree": 0}, "mean_difference": 0.24, "mean_absolute_difference_as_percent_of_the_mean_size": 7.0, "mean_absolute_difference_in_changes_between_members_as_percent_of_their_mean_size": 18.2}, "rev-vdW-DF2 against r²SCAN+rVV10": {"on_each_member's_sign": {"agree": 3, "disagree": 0}, "on_each_pair's_order": {"agree": 3, "disagree": 0}, "mean_difference": -0.02, "mean_absolute_difference_as_percent_of_the_mean_size": 3.5, "mean_absolute_difference_in_changes_between_members_as_percent_of_their_mean_size": 21.2}, "RPBE against r²SCAN+rVV10": {"on_each_member's_sign": {"agree": 3, "disagree": 0}, "on_each_pair's_order": {"agree": 2, "disagree": 0, "too_close_to_tell": 1}, "mean_difference": -0.147, "mean_absolute_difference_as_percent_of_the_mean_size": 4.3, "mean_absolute_difference_in_changes_between_members_as_percent_of_their_mean_size": 9.5}}}, {"quantity": "the reaction energy, in eV", "methods_and_checks": ["Plane-wave PAW DFT on slabs in the DFT code, with no zero-point terms. A learned potential proposed the structures, r²SCAN+rVV10 converged them, and any other method is a single point on those. This sort of step missed our check against measurements. Against 6 measured barriers to the desorption of H₂ from Si, Ge and diamond, and of HCl and HBr from Ge, with zero-point terms added and the lowest of our mechanisms for each, r²SCAN+rVV10 was off by 0.33 eV on average (15% of their mean size), and too high in 4. On the same structures the error was 0.34 eV (15%) in HSE06-D3(BJ), 0.43 eV (19%) in rev-vdW-DF2, 0.49 eV (21%) in RPBE. Of 8 differences over 0.3 eV between those cases, r²SCAN+rVV10 had the right sign in 8, and was off by 0.63 eV (39%) on average. Most of the references rest on desorption peaks with an assumed prefactor, and are uncertain by about 15%. The largest misses, on diamond, are each for one mechanism. RPBE has no dispersion term, so can put a state that dispersion binds, as it does a large adsorbed molecule, far too high. The methods' agreement is therefore also counted without it."], "members": [{"member": "(000-1), at two neighbouring top atoms (N–CH₃ and N–H), with one top atom in four uncovered", "note": "Its own record lists a doubt.", "r²SCAN+rVV10": 3.69, "HSE06-D3(BJ)": 4.06, "rev-vdW-DF2": 3.81, "RPBE": 3.16}, {"member": "(0001), at two neighbouring top atoms (Ga–CH₃ and Ga–H), with one top atom in four uncovered", "r²SCAN+rVV10": 2.11, "HSE06-D3(BJ)": 2.28, "rev-vdW-DF2": 1.94, "RPBE": 1.44}, {"member": "(0001)-2×2 with N adatoms, at an adatom and the nearest rest atom (N–CH₃ and Ga–H)", "note": "Its own record lists a doubt.", "r²SCAN+rVV10": 1.94, "HSE06-D3(BJ)": 2.05, "rev-vdW-DF2": 1.83, "RPBE": 1.36}], "agreement": {"margin": 0.03, "all methods but RPBE": {"on_each_member's_sign": {"agree": 3, "disagree": 0}, "on_each_pair's_order": {"agree": 3, "disagree": 0}}, "all methods": {"on_each_member's_sign": {"agree": 3, "disagree": 0}, "on_each_pair's_order": {"agree": 3, "disagree": 0}}, "HSE06-D3(BJ) against r²SCAN+rVV10": {"on_each_member's_sign": {"agree": 3, "disagree": 0}, "on_each_pair's_order": {"agree": 3, "disagree": 0}, "mean_difference": 0.217, "mean_absolute_difference_as_percent_of_the_mean_size": 8.4, "mean_absolute_difference_in_changes_between_members_as_percent_of_their_mean_size": 14.9}, "rev-vdW-DF2 against r²SCAN+rVV10": {"on_each_member's_sign": {"agree": 3, "disagree": 0}, "on_each_pair's_order": {"agree": 3, "disagree": 0}, "mean_difference": -0.0533, "mean_absolute_difference_as_percent_of_the_mean_size": 5.2, "mean_absolute_difference_in_changes_between_members_as_percent_of_their_mean_size": 16.6}, "RPBE against r²SCAN+rVV10": {"on_each_member's_sign": {"agree": 3, "disagree": 0}, "on_each_pair's_order": {"agree": 3, "disagree": 0}, "mean_difference": -0.593, "mean_absolute_difference_as_percent_of_the_mean_size": 23.0, "mean_absolute_difference_in_changes_between_members_as_percent_of_their_mean_size": 8.0}}}]}